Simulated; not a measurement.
{"conductor": "NiSi (MnP type)", "space_group": "Pnma", "boundary": "(011) twin boundary", "disorientation_deg": 62, "guest": "Ag in place of Si", "series": ["The resistance that guests add to the (011) twin boundary of NiSi (MnP type)", "The resistance that Ag adds to conductors' grain boundaries"], "method": "Landauer transmission at zero bias between two semi-infinite perfect crystals, from plane-wave PAW DFT in our DFT code, in r²SCAN, PBEsol and LAK (the meta-GGA of Lebeda, Aschebrock and Kümmel), all on one structure. The junction's potential comes from a slab of 140 atoms, with about 15 Å or more of each crystal, k-points that span 38 Å or more, a Gaussian smearing of 0.1 eV and no search for lower electronic states. Each crystal's potential comes from a bulk run of its own. The plane waves fade out smoothly around 480 eV in r²SCAN, 360 eV in PBEsol and 570 eV in LAK. The conductance per area, G, is averaged over the electrons' energies at 300 K, with the atoms at rest, and is summed over 880 inequivalent k-points in r²SCAN, which the program refined. With G₁ and G₂ the perfect crystals' ballistic conductances, the specific resistance is 1/G − (1/G₁ + 1/G₂)/2, a formula that takes the arriving electrons' directions to be randomised. 1 fΩ m² is 10⁻¹⁵ Ω m². Those sizes and methods are of the cell with 3.01 guests per nm². The clean boundary has the same cutoffs, in its own repeat.", "structure_found_by": "The clean boundary is flat, ordered and at 0 K. 854 trials on interatomic potentials, ranked by the learned potential PET-MAD, proposed its forms, at the crystal's own composition. r²SCAN relaxed the best in a periodic bicrystal, whose boundaries are about 14 Å apart, and this is the lowest that ended soundly, or the simplest that ties with it. It was then set between two perfect crystals at r²SCAN's lattice, which were held at the offset of that bicrystal's grains, and r²SCAN relaxed the 20 Å between them again, in a slab with about 7 Å or more of each. At 1.51 guests per nm², a learned potential proposed the guest's sites, r²SCAN relaxed 3 of them, and the lowest sound one was taken. Each denser cell starts from that site in a smaller repeat, with no new search, so it needn't be the lowest form at its coverage, and whether it would form wasn't calculated. Every cell was relaxed as a bicrystal with guests at one of its two boundaries, whose grains could part and slide, and then between perfect crystals as the clean one was. The guests are an ordered array, and not a random one. The dilute guest had no moment over 0.1 μB, so no cell has spin.", "tests": "On 15 ordered grain boundaries in 11 conductors, 25 Å of each crystal in the slab changed the resistance by at most 0.5%. Relaxing a region about 10 Å thicker around each of those boundaries changed its resistance by at most 2%. As a second code, SIESTA with TBtrans repeated 200 of our smaller ordered boundaries in PBEsol, on the same structures and by the same formula. Of those, 95 had a guest, and 183 were drawn at random. It gave no result on 2 more. Our DFT code's whole resistance differed from SIESTA's by a median 1.3%, and by at most 20%. In seven null tests, in which the guest was the host's own atom in a shaken supercell, the resistance came within 1.5% of the clean boundary's, and our margin for a real change is twice that. Without the refined run, what the guests add in the main method moved by a median 0.2% of the clean boundary's resistance, and by at most 3%, in 51 cells of 19 cases. A null test at copper's coherent twin was then 3.6% off, so without that run the margin is 7% at a boundary that reflects under a tenth.", "lab_check": "We found no usable measurement of what a known amount of an impurity adds to a boundary's resistance. On elemental metals' clean boundaries this method missed its lab check, as in earlier studies, since real polycrystals resisted up to several times as much.", "the_dilute_site": {"about": "In r²SCAN, PBEsol and RPBE, on r²SCAN's structures, scaled to each method's lattice, at a fixed length and at 0 K. A negative energy favours the boundary over the guest's lowest such site in the bulk. In 20 tests, twice the area moved such an energy by about 0.04 eV on average (3 to 6% of the mean size), and by 0.2 eV at most. The lab check above isn't of these energies.", "sort": "in place of Si", "distance_from_the_boundary's_plane_A": 1.06, "segregation_energy_eV": {"r²SCAN": 0.07, "PBEsol": 0.09, "RPBE": 0.07}}, "by_coverage": [{"guests_per_nm2": 1.51, "guests'_spacing_along_their_rows_and_between_those_A": [8.3, 8.0], "doubts": ["Some of these results are doubtful; see the notes after them."], "results": {"r²SCAN": {"specific_resistance_fOhm_m2": 2.39, "conductance_per_fOhm_m2": 0.24, "perfect_crystal's_ballistic_conductance_per_fOhm_m2": 0.563, "percent_of_channels_reflected": 57.3, "program's_estimate_of_the_k_sum's_error_in_the_conductance_percent": 0.7}, "PBEsol": {"specific_resistance_fOhm_m2": 2.29, "conductance_per_fOhm_m2": 0.2473, "perfect_crystal's_ballistic_conductance_per_fOhm_m2": 0.57, "percent_of_channels_reflected": 56.6, "program's_estimate_of_the_k_sum's_error_in_the_conductance_percent": 0.7}, "LAK": {"specific_resistance_fOhm_m2": 2.45, "conductance_per_fOhm_m2": 0.2358, "perfect_crystal's_ballistic_conductance_per_fOhm_m2": 0.559, "percent_of_channels_reflected": 57.8, "program's_estimate_of_the_k_sum's_error_in_the_conductance_percent": 0.7}}, "clean_boundary's_specific_resistance_fOhm_m2": {"r²SCAN": 1.84, "PBEsol": 1.78, "LAK": 1.89}, "added_resistance_fOhm_m2": {"r²SCAN": 0.55, "PBEsol": 0.51, "LAK": 0.57}, "added_as_percent_of_the_clean": {"r²SCAN": 30, "PBEsol": 29, "LAK": 30}, "agreement": "All 3 methods with a value have it raise the resistance, by 29% to 30%.", "in_r²SCAN": {"guest's_neighbours_within_1.25_times_its_shortest_bonds_A": {"Ni": [2.48, 2.5, 2.52, 2.55, 2.55, 2.59], "Si": [2.64, 2.68, 3.09]}, "widening_over_the_clean_boundary_A": 0.04, "grains'_slide_from_the_start_A": 0.02, "largest_change_in_a_distance_under_3.5_A_from_the_start_A": 0.01, "guest's_Bader_charge_e": -0.07}, "notes_on_the_results": {"doubts": ["In r²SCAN and PBEsol and LAK this cell or the clean one lacks the second, refined self-consistent run, so their difference is less sure."]}}, {"guests_per_nm2": 3.01, "guests'_spacing_along_their_rows_and_between_those_A": [5.1, 6.5], "doubts": ["Some of these results are doubtful; see the notes after them."], "results": {"r²SCAN": {"specific_resistance_fOhm_m2": 2.58, "conductance_per_fOhm_m2": 0.2299, "perfect_crystal's_ballistic_conductance_per_fOhm_m2": 0.564, "percent_of_channels_reflected": 59.2, "program's_estimate_of_the_k_sum's_error_in_the_conductance_percent": 0.7}, "PBEsol": {"specific_resistance_fOhm_m2": 2.48, "conductance_per_fOhm_m2": 0.2363, "perfect_crystal's_ballistic_conductance_per_fOhm_m2": 0.57, "percent_of_channels_reflected": 58.6, "program's_estimate_of_the_k_sum's_error_in_the_conductance_percent": 0.6}, "LAK": {"specific_resistance_fOhm_m2": 2.66, "conductance_per_fOhm_m2": 0.225, "perfect_crystal's_ballistic_conductance_per_fOhm_m2": 0.56, "percent_of_channels_reflected": 59.8, "program's_estimate_of_the_k_sum's_error_in_the_conductance_percent": 0.7}}, "clean_boundary's_specific_resistance_fOhm_m2": {"r²SCAN": 1.84, "PBEsol": 1.78, "LAK": 1.89}, "added_resistance_fOhm_m2": {"r²SCAN": 0.74, "PBEsol": 0.7, "LAK": 0.77}, "added_as_percent_of_the_clean": {"r²SCAN": 40, "PBEsol": 39, "LAK": 41}, "agreement": "All 3 methods with a value have it raise the resistance, by 39% to 41%.", "in_r²SCAN": {"guest's_neighbours_within_1.25_times_its_shortest_bonds_A": {"Ni": [2.51, 2.51, 2.52, 2.54, 2.58, 2.6], "Si": [2.68, 2.74, 2.99, 3.11]}, "widening_over_the_clean_boundary_A": 0.12, "grains'_slide_from_the_start_A": 0.12, "largest_change_in_a_distance_under_3.5_A_from_the_start_A": 0.23, "guest's_Bader_charge_e": -0.05}, "notes_on_the_results": {"doubts": ["In r²SCAN and PBEsol and LAK this cell or the clean one lacks the second, refined self-consistent run, so their difference is less sure."]}}], "the_boundary": {"about": "In r²SCAN, for the clean boundary in the periodic bicrystal. A bond joins unlike atoms within 2.94 Å. An atom is disturbed if its neighbours lie, as a root mean square, over a tenth of the shortest bond from their places in either grain.", "lattice_constants_A": [5.111, 3.345, 5.569], "energy_J_m2": 0.279, "excess_volume_A3_per_A2": 0.04, "repeat's_area_A2": 33.2, "the_boundary's_plane_is": "a glide plane", "disturbed_atoms_per_nm2": 12.0, "net_bonds_missing_per_nm2": 0.0, "shortest_distances_A": {"bicrystal": {"Ni–Ni": 2.6, "Ni–Si": 2.22, "Si–Si": 2.59}, "bulk": {"Ni–Ni": 2.64, "Ni–Si": 2.26, "Si–Si": 2.65}}}, "structure_at_3.01_guests_per_nm2": {"guest's_place_among_the_atoms_between_counted_from_0": 24, "repeat_in_the_plane_A": [[5.111, 0.0, 0.0], [0.0, 6.4961, 0.0]], "lower_crystal": {"fills_the_heights_below_A": 4.314, "vectors_A": [[5.111, 0.0, 0.0], [0.0, 6.4961, 0.0], [0.0, 1.7221, 2.8673]], "atoms_A": [["Ni", 3.87, 1.156, 8.439], ["Ni", 6.347, 4.404, 8.439], ["Ni", 8.902, 3.821, 8.79], ["Ni", 6.425, 0.573, 8.79], ["Si", 4.745, 4.047, 6.703], ["Si", 5.472, 2.521, 9.57], ["Si", 8.028, 0.93, 10.526], ["Si", 7.3, 2.456, 7.659]]}, "atoms_between_A": [["Si", 2.918, 3.958, 4.793], ["Si", 2.192, 0.715, 4.793], ["Ni", 3.866, 5.894, 5.577], ["Ni", 1.235, 2.666, 5.574], ["Ni", 3.787, 2.08, 5.918], ["Ni", 1.309, 5.318, 5.918], ["Si", 0.353, 0.78, 6.674], ["Si", 4.756, 4.006, 6.73], ["Si", 2.91, 5.628, 7.656], ["Si", 2.183, 2.402, 7.663], ["Ni", 3.866, 1.106, 8.423], ["Ni", 1.249, 4.318, 8.483], ["Ni", 1.326, 0.516, 8.716], ["Ni", 3.795, 3.726, 8.812], ["Si", 4.74, 5.716, 9.423], ["Si", 0.366, 2.401, 9.645], ["Si", 2.878, 0.775, 10.543], ["Si", 2.173, 3.968, 10.607], ["Ni", 1.157, 5.94, 11.072], ["Ni", 3.881, 2.672, 11.363], ["Ni", 3.838, 5.315, 11.395], ["Ni", 1.323, 2.128, 11.781], ["Si", 4.776, 0.695, 12.436], ["Si", 0.262, 4.112, 12.504], ["Ag", 2.29, 5.773, 13.312], ["Si", 3.04, 2.397, 13.558], ["Ni", 1.339, 3.656, 14.45], ["Ni", 4.055, 0.539, 14.565], ["Ni", 3.975, 4.296, 14.626], ["Ni", 1.41, 1.196, 14.718], ["Si", 0.576, 5.662, 15.368], ["Si", 4.833, 2.439, 15.488], ["Si", 2.38, 4.177, 16.38], ["Si", 2.96, 0.934, 16.448], ["Ni", 4.022, 5.509, 17.134], ["Ni", 1.345, 2.268, 17.205], ["Ni", 1.441, 6.047, 17.552], ["Ni", 3.908, 2.822, 17.58], ["Si", 4.884, 0.873, 18.311], ["Si", 0.466, 4.138, 18.319], ["Si", 3.049, 5.73, 19.24], ["Si", 2.31, 2.491, 19.282], ["Ni", 1.367, 0.537, 20.064], ["Ni", 3.993, 3.791, 20.068], ["Ni", 3.92, 1.119, 20.399], ["Ni", 1.44, 4.379, 20.402], ["Si", 0.487, 2.427, 21.175], ["Si", 4.866, 5.672, 21.176], ["Si", 2.315, 0.791, 22.14], ["Si", 3.041, 4.04, 22.143], ["Ni", 1.361, 5.342, 22.919], ["Ni", 3.994, 2.091, 22.921], ["Ni", 1.437, 2.678, 23.259], ["Ni", 3.917, 5.927, 23.26], ["Si", 4.868, 3.98, 24.046], ["Si", 0.487, 0.731, 24.046]], "upper_crystal": {"fills_the_heights_above_A": 24.524, "vectors_A": [[-5.111, 0.0, 0.0], [0.0, -6.4961, 0.0], [0.0, -1.7221, 2.8673]], "atoms_A": [["Ni", 6.47, 0.585, 20.048], ["Ni", 3.993, -2.663, 20.048], ["Ni", 1.437, -2.08, 20.399], ["Ni", 3.914, 1.168, 20.399], ["Si", 5.595, -2.306, 18.312], ["Si", 4.867, -0.78, 21.179], ["Si", 2.312, 0.811, 22.135], ["Si", 3.039, -0.715, 19.268]]}}, "notes_on_the_results": {"doubts": ["In r²SCAN the guest hardly binds to this boundary, if at all, so it wouldn't gather there. Its site lies 1.1 Å from the plane."]}, "run_times": ["r²SCAN relaxation between two leads, in our DFT code (96 atoms): 15 s on one H200.", "r²SCAN relaxation of a bicrystal and its third vector, in our DFT code, 4 runs (80 to 160 atoms): 22 to 114 s each on 32 vCPUs (AMD EPYC).", "r²SCAN relaxation between two leads, in our DFT code, 2 runs (96 to 192 atoms): 112 to 397 s each on 32 vCPUs (AMD EPYC, Intel Xeon).", "r²SCAN transmission in our DFT code (280 atoms): 285 s on one H100.", "PBEsol transmission in our DFT code (280 atoms): 437 s on one H100.", "LAK transmission in our DFT code, 2 runs (140 to 280 atoms): 76 to 365 s each on one H100.", "r²SCAN transmission in our DFT code, 2 runs (140 atoms): 1,133 to 1,315 s each on 32 vCPUs (AMD EPYC).", "PBEsol transmission in our DFT code, 2 runs (140 atoms): 1,301 to 2,033 s each on 32 vCPUs (AMD EPYC, AMD EPYC 9755).", "LAK transmission in our DFT code (140 atoms): 1,829 s on 32 vCPUs (AMD EPYC)."]}